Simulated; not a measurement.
{"formula": "Rb2NbCl6", "space_group": "Fm-3m", "property": "lattice thermal conductivity", "of": {"temperature_K": 300}, "method": {"name": "harmonic phonons by finite displacements in r²SCAN+rVV10", "program": "The DFT code for the forces and phonopy 4.13 for the interpolation, with our own scripts for the force constants and sums"}, "notes": ["Its magnetic state has less symmetry than its space group, as has any distortion that comes with it, which can split modes, and where it makes two kinds of one named point, the softer is listed.", "The remaining notes are on the crystal's structure and ground state.", "Without a U, the gap in r²SCAN+rVV10 of a compound with moments on an open d shell can be several times too narrow.", "r²SCAN+rVV10 can choose the wrong magnetic order, or give one to a crystal that really has none."], "caution": "Some of these results are doubtful; see the notes after them.", "structure": {"cell": {"a": 9.951}, "sites": [["Rb", "8c", 0.25, 0.25, 0.25], ["Nb", "4a", 0, 0, 0], ["Cl", "24e", 0.2431, 0, 0]], "relaxed_in": "r²SCAN+rVV10", "starting_structure": "a calculated one from the Materials Project"}, "values": {"conductivity_W_per_m_K": null}, "ground_state": {"method": "r²SCAN+rVV10", "program": "dft", "energy_above_hull_meV_per_atom": 0, "magnetic_order": "ferromagnetic"}, "notes_on_the_results": {"notes": ["No conductivity was calculated, since the Boltzmann equation needs every phonon to be real.", "Harmonic force constants are symmetric, but those from this crystal's frozen waves depart from that by up to 2.1 eV/Å², where under 0.01 is usual. So the waves' forces are unsound, perhaps because the electrons didn't keep one state as the atoms moved, and they don't show whether the crystal would distort. None of the spectrum's numbers counts as a value.", "There are imaginary modes at 3 of the 4 wavevectors that were calculated. The lowest calculated mode is 640i cm⁻¹ at X. It has 100% of its kinetic energy on Cl, and moves the atoms mostly across the wavevector. Cl moves furthest.", "In a magnet with a gap, an imaginary mode of over half the spectrum's highest frequency may mean that the electrons' calculated state is itself unstable, or nearly so, to another order of charges or orbitals. Its size may then be far off, and it needn't show that the real crystal distorts.", "The remaining notes are on the crystal's structure and ground state.", "A distortion to a lower symmetry strains the crystal by up to 1.0% and shifts atoms by up to 0.01 Å, which is averaged out in the structure that is given."], "on_the_method": {"known_error": "This calculation's forces are unsound, so the errors that the method had in our tests don't apply to it."}}, "run_times": {"this_property": ["r²SCAN+rVV10 single point, 31 runs (spin-polarised): from 12 s (9 atoms, 6×6×6 k-mesh) to 4.9 min (18 atoms, 108 k-points) on 16 vCPUs, summing to 55 min.", "PBEsol+U single point, 4 runs (9 atoms, spin-polarised): from 3 s (3×3×3 k-mesh, light settings) to 16 s (50 k-points) on 4 vCPUs (Intel Xeon), summing to 32 s.", "PBEsol+U search for the lowest filling of the orbitals, 2 runs (9 atoms, 2×2×2 k-mesh, spin-polarised, light settings): 6 to 59 s each on 4 vCPUs (Intel Xeon).", "PBEsol+U relaxation (9 atoms, 50 k-points, spin-polarised, 6 steps): 13 s on 4 vCPUs (Intel Xeon).", "PBEsol+U relaxation (9 atoms, 196 k-points, spin-polarised, 2 steps): 10 s on 16 vCPUs (AMD EPYC).", "PBEsol+U single point with band energies, 3 runs (9 atoms, 196 k-points, spin-polarised): from 16 s (bands at 26 k-points) to 42 s (bands at 33 k-points) on 4 vCPUs (Intel Xeon), summing to 80 s.", "PBEsol+U DFPT permittivity and Born charges with their ground state (9 atoms, 4×4×4 k-mesh, further k-points of its own for the field's response, spin-polarised): 31 s on 16 vCPUs (AMD EPYC).", "phonopy, phonon spectrum and thermal properties from given force constants (9 atoms): 3 s on 4 vCPUs (Intel Xeon).", "phonopy, phonon density of states from given force constants (9 atoms): 3 s on 4 vCPUs (Intel Xeon).", "Together these used 15 vCPU-hours."]}}